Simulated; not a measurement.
{"title": "On fluorinated wurtzite ZnO(10-10), with 11.9 F per nm², Al(CH₃)₃ hands one CH₃ to one Zn atom, and leaves with one of the surface's halogen atoms", "sort": "barrier of a ligand exchange", "process": "A model of a step in thermal atomic layer etching. Materials and reagents are varied systematically, so this pair needn't be a known or workable etch.", "equation": "F* + Al(CH₃)₃ → CH₃* + AlF(CH₃)₂", "notation": "A star marks what is bound to the surface. Each gas is the one written molecule, though some would condense or form dimers, as those of Al and Ga do strongly.", "surface": "fluorinated wurtzite ZnO(10-10), with 11.9 F per nm². The reacting atom is one of the top Zn atoms, chosen for its bonds to F. It starts with 4 F and 1 O as neighbours, of which no F is terminal. Only paths that hand the ligand to that atom were searched.", "series": [{"series": "On fluorides and fluorinated surfaces, Al(CH₃)₃ hands one CH₃ to a metal atom, and leaves with one of the surface's halogen atoms", "what_changes": "the surface", "here": "fluorinated wurtzite ZnO(10-10), with 11.9 F per nm²"}, {"series": "On fluorinated wurtzite ZnO(10-10), with 11.9 F per nm², a reagent hands one CH₃ to one Zn atom, and leaves with one of the surface's halogen atoms", "what_changes": "the reagent", "here": "Al(CH₃)₃"}, {"series": "On fluorinated wurtzite ZnO(10-10), with 11.9 F per nm², M(CH₃)₃ hands one CH₃ to one Zn atom, and leaves with one of the surface's halogen atoms", "what_changes": "the central atom M", "here": "Al"}, {"series": "On fluorinated wurtzite ZnO(10-10), with 11.9 F per nm², a compound of Al hands one CH₃ to one Zn atom, and leaves with one of the surface's halogen atoms", "what_changes": "the ligands that stay", "here": "Al(CH₃)₃"}, {"series": "On fluorinated wurtzite ZnO(10-10), with 11.9 F per nm², Al(CH₃)₂L hands one L to one Zn atom, and leaves with one of the surface's halogen atoms", "what_changes": "the ligand L", "here": "CH₃"}, {"series": "On fluorinated wurtzite ZnO(10-10), with 11.9 F per nm², Al(CH₃)₃ hands one CH₃ after another to one Zn atom", "what_changes": "the number that the atom has already", "here": 0}, {"series": "On fluorinated wurtzite ZnO(10-10), with 11.9 F per nm², AlL₃ hands one L to one Zn atom, and leaves with one of the surface's halogen atoms", "what_changes": "the ligand L", "here": "CH₃"}], "method": {"slab": "The slab was cut from the bulk crystal, with 4 bilayers, of which the lowest 2 are held. Some of the top layer's O were each exchanged for two F, at places that were sought with the learned potential PET-MAD and ranked in r²SCAN+rVV10. That layer is an oxyfluoride, with about a quarter of the F below the surface. Its back has the same ending, which is held too. For this record DFT relaxed all but the 72 held atoms of the slab's 144 (Zn₆₄O₄₈F₃₂), in a periodic cell of 12.23 by 12.23 Å at 116° (1.34 nm²) that is 30 Å high.", "dft": "Plane-wave PAW DFT, with a cutoff of 570 eV (around which the plane waves fade out), the Γ point alone, Gaussian smearing of 0.02 eV and a dipole correction. Each gas is one molecule in a box, at the same cutoff. Structures were converged on r²SCAN+rVV10's own forces, to 0.03 eV/Å unless a doubt says otherwise, by our optimiser, in which a learned potential only chooses the next point. Each energy is then a single point with a search for lower electronic states, magnetic ones included. The values in HSE06-D3(BJ), rev-vdW-DF2 and RPBE are such single points on r²SCAN+rVV10's structures, and not those methods' own minima or saddles. RPBE has no dispersion term, so can put a state that dispersion binds, as it does a large adsorbed molecule, far too high.", "search": "Paths were searched with the potential PET-MAD (PET-MAD-S 1.6, learned from r²SCAN without spin), with D3(BJ) added. From 48 choices of reacting atoms it relaxed 199 poses with the bonds half made, tried to climb from 39 of them to saddles, and drove the bonds from 20 other starts, and found 17 paths, repeats included. The choices were of these sorts: Al goes to a bridging F of the same Zn atom; Al goes to a bridging F that isn't bonded to that Zn atom. 2 of the lowest paths were then tried in DFT. The record gives one that runs downhill from the gas if there is one, and otherwise the lowest, preferring those without side reactions. Each saddle has a negative curvature in DFT, and was followed down on both sides. A lower path, or another reaction altogether, may exist. Any barrier between the gas and the path's start wasn't searched for in DFT. Where a path's products lie above its saddle, it was ranked mostly by their energy in the potential. The potential also searched for deeper bound states, from about 30 starts in which the ligand had already passed. DFT relaxed the adsorbed complex from a given start, which came from a separate calculation of this gas's adsorption anywhere on this face.", "zero_point_terms": "They are harmonic, from the vibrations of 20 atoms at and around the reacting bonds, with all the others held.", "warnings": "The optimiser's points go through the program's interface for dynamics, which can warn of a trajectory's energy whenever the search jumps to an unrelated structure. A real change of electronic state at a given structure shows against its single point, and is then listed as a doubt."}, "known_errors": ["This sort missed our check against the temperatures at which chlorosilanes begin to exchange Cl for F on fluoride powders, which tests only an order. Over 14 cases, the path's highest point over the free reagent in r²SCAN+rVV10 put 16 of 22 like pairs (73%) in the measured order, where the mark was 75% and chance gives 50%. No other reagent or sort of surface was tested. Si(CH₃)₄, which doesn't react, lay above SiCl₄ on 5 of the 5 fluorides that have both values, where the mark was 5 of 6. No single step's measured barrier was found.", "A search with twice the effort and another seed led DFT to a highest saddle or a product over 0.1 eV lower in 8 of 28 repeated cases (by up to 1.19 eV), and to another sort of outcome in 3. On bare oxides alone, it found a lower one in 4 of 7. A finer k-mesh changed 14 cases' energies by 0.003 eV on average (0.4% of their mean size), and by at most 0.01.", "Molecules and crystals passed our check of the changes between like cases, against measured or tabulated enthalpies, which include the vibrations that these energies lack. r²SCAN+rVV10's mean errors, with their shares of the enthalpies' mean size, were 0.17 eV (5%) for 19 sublimations of halides, 0.10 eV (9%) for 13 gaseous dimers and adducts, 0.31 eV (33%) for 9 gas reactions that each exchange two to four F for Cl (half of it from InF₃ alone) and 0.33 eV (35%) for 4 reactions that form gaseous acetylacetonates. In the first two groups its values mostly lie above the enthalpies. On r²SCAN+rVV10's structures the four shares were 4, 8, 50 and 52% in HSE06-D3(BJ); 11, 10, 39 and 46% in rev-vdW-DF2; 43, 42, 41 and 53% in RPBE; 4, 5, 35 and 24% in ωB97M-V.", "Energies are electronic ones, extrapolated to no smearing, with no zero-point, thermal or entropy terms and no spin–orbit coupling. They hold for this slab and coverage, and the slab's size wasn't varied for this case."], "doubts": ["Some of these results are doubtful; see the notes after them."], "reacting_bonds": {"site_and_mechanism": "Al goes to a bridging F of the same Zn atom", "bonds_to_form": ["C154–Zn131", "Al145–F139"], "bonds_to_break": ["Al145–C154"], "bonds_free_to_break_or_stay": ["F139–Zn131"]}, "outcome": "One saddle was found on the path. This path's largest rise is from the path's end to the products apart. Off this path, a larger rise is the leaving molecule's desorption (with any later settling of the surface), after the exchange, from the most strongly bound state that a separate search found.", "values": [{"quantity": "barrier", "definition": "The energy of the saddle less that of the adsorbed complex. The path itself starts 0.41 eV above the latter, and no barrier between those two was calculated.", "eV": {"r²SCAN+rVV10": 0.45, "HSE06-D3(BJ)": 0.49, "rev-vdW-DF2": 0.51, "RPBE": 0.84}, "agreement": "The slab's 3 methods with dispersion span 0.06 eV, or 13% of r²SCAN+rVV10's value.", "zero_point_term_to_add_eV": {"r²SCAN+rVV10": -0.02}}, {"quantity": "saddle's energy from the gas", "definition": "The energy of the saddle less that of the reactants apart. It's negative where the saddle lies below the gas's level.", "eV": {"r²SCAN+rVV10": -1.18, "HSE06-D3(BJ)": -1.11, "rev-vdW-DF2": -0.97, "RPBE": -0.03}, "agreement": "The slab's 3 methods with dispersion agree on the sign, and span 0.21 eV, or 18% of r²SCAN+rVV10's value.", "zero_point_term_to_add_eV": {"r²SCAN+rVV10": 0.07}}, {"quantity": "reverse barrier", "definition": "The energy of the saddle less that of the path's end.", "eV": {"r²SCAN+rVV10": 0.96, "HSE06-D3(BJ)": 0.88, "rev-vdW-DF2": 0.88, "RPBE": 0.7}, "agreement": "The slab's 3 methods with dispersion span 0.08 eV, or 8% of r²SCAN+rVV10's value.", "zero_point_term_to_add_eV": {"r²SCAN+rVV10": -0.02}}, {"quantity": "largest rise", "definition": "Each method's own largest rise from one state to a later one, between the reactants and the products, among the path's states that it calculated. In r²SCAN+rVV10 it's from the path's end to the products apart.", "eV": {"r²SCAN+rVV10": 1.61, "HSE06-D3(BJ)": 1.48, "rev-vdW-DF2": 1.26, "RPBE": 0.84}, "agreement": "The slab's 3 methods with dispersion span 0.35 eV, or 22% of r²SCAN+rVV10's value.", "zero_point_term_to_add_eV": {"r²SCAN+rVV10": -0.07}}, {"quantity": "adsorption energy", "definition": "The energy of the adsorbed complex less that of the reactants apart. It's negative where the gas binds. That state is a chemically bound adduct, with Al145–F144 formed.", "eV": {"r²SCAN+rVV10": -1.64, "HSE06-D3(BJ)": -1.6, "rev-vdW-DF2": -1.48, "RPBE": -0.87}, "agreement": "The slab's 3 methods with dispersion agree on the sign, and span 0.16 eV, or 10% of r²SCAN+rVV10's value. RPBE, without dispersion, has the same sign as r²SCAN+rVV10.", "zero_point_term_to_add_eV": {"r²SCAN+rVV10": 0.08}}, {"quantity": "reaction energy", "definition": "The energy of the products apart less that of the reactants apart. It's negative where the step releases energy. The surface after was relaxed from this path's end, and may not be in its lowest form.", "eV": {"r²SCAN+rVV10": -0.53, "HSE06-D3(BJ)": -0.5, "rev-vdW-DF2": -0.6, "RPBE": -0.36}, "agreement": "The slab's 3 methods with dispersion agree on the sign, and span 0.10 eV, or 19% of r²SCAN+rVV10's value. RPBE, without dispersion, has the same sign as r²SCAN+rVV10.", "zero_point_term_to_add_eV": {"r²SCAN+rVV10": 0.03}}, {"quantity": "reaction energy before anything leaves", "definition": "The energy of the path's end less that of the reactants apart.", "eV": {"r²SCAN+rVV10": -2.14, "HSE06-D3(BJ)": -1.99, "rev-vdW-DF2": -1.85, "RPBE": -0.73}, "agreement": "The slab's 3 methods with dispersion agree on the sign, and span 0.29 eV, or 14% of r²SCAN+rVV10's value. RPBE, without dispersion, has the same sign as r²SCAN+rVV10.", "zero_point_term_to_add_eV": {"r²SCAN+rVV10": 0.09}}, {"quantity": "desorption energy of what leaves", "definition": "The energy of the products apart less that of the path's end. It includes the surface's relaxation afterwards, and no barrier to it was searched for.", "eV": {"r²SCAN+rVV10": 1.61, "HSE06-D3(BJ)": 1.48, "rev-vdW-DF2": 1.26, "RPBE": 0.37}, "agreement": "The slab's 3 methods with dispersion agree on the sign, and span 0.35 eV, or 22% of r²SCAN+rVV10's value. RPBE, without dispersion, has the same sign as r²SCAN+rVV10.", "zero_point_term_to_add_eV": {"r²SCAN+rVV10": -0.07}}, {"quantity": "reaction energy once the surface has settled", "definition": "The same equation's energy, with the surface after in the lowest form that a separate search found for the ligand on that atom. It was relaxed by DFT, at a cutoff of 570 eV throughout, and no path to it was calculated. This record's doubts don't cover that form. In that form the metal atom has moved by 4.5 Å, and the value includes that. In that form, 1 of the surface's own O has changed site. That state's energy includes this, on which the methods can differ much.", "eV": {"r²SCAN+rVV10": -0.88, "rev-vdW-DF2": -0.97, "RPBE": -0.94, "HSE06-D3(BJ)": -0.8}, "agreement": "The slab's 3 methods with dispersion agree on the sign, and span 0.17 eV, or 19% of r²SCAN+rVV10's value. RPBE, without dispersion, has the same sign as r²SCAN+rVV10."}, {"quantity": "energy of the deepest bound state that a separate search found", "definition": "From the reactants apart. The potential proposed it, and DFT relaxed it. The way into it wasn't calculated. In it the exchange is done, and the molecule that is to leave is still adsorbed. It has the bonds Zn131–C154 1.93, Zn134–F139 1.93, F139–Al145 1.78, F144–Al145 1.81, Al145–C146 1.95 and Al145–C150 1.94 Å. Zn134 has moved 1.6 Å.", "eV": {"r²SCAN+rVV10": -2.47, "HSE06-D3(BJ)": -2.4, "rev-vdW-DF2": -2.27, "RPBE": -1.48}, "agreement": "The slab's 3 methods with dispersion agree on the sign, and span 0.20 eV, or 8% of r²SCAN+rVV10's value. RPBE, without dispersion, has the same sign as r²SCAN+rVV10."}, {"quantity": "rise from that state", "definition": "The energy of the leaving gas and the surface after the step, less that state's. It is the leaving molecule's desorption (with any later settling of the surface), after the exchange, from the most strongly bound state that a separate search found. It matters only if the molecule reaches that state. The other values count from the path's own states.", "eV": {"r²SCAN+rVV10": 1.93, "HSE06-D3(BJ)": 1.9, "rev-vdW-DF2": 1.67, "RPBE": 1.12}, "agreement": "The slab's 3 methods with dispersion span 0.26 eV, or 13% of r²SCAN+rVV10's value."}], "rate_constants": {"about": "log₁₀ of rates in s⁻¹ over one saddle at one site, by harmonic transition-state theory. Each takes its method's energies, and r²SCAN+rVV10's quantum vibrations of the atoms that the zero-point terms cover, with those under 50 cm⁻¹ raised to that. The spread is that of the methods with dispersion. It isn't the whole error, since tunnelling, other paths, anharmonic motion and the other atoms' entropy are left out. None is given where a barrier is too low for the theory, or from a molecule that the method binds by under 3kT. They haven't been checked against measurements, and aren't rates of growth or etching.", "tables": [{"of": "From the adsorbed complex over the saddle. The molecule can desorb instead, so this doesn't rank gases by how readily they react. The products lie above this saddle, so the whole step can be far slower.", "rates": [{"celsius": 150, "log10_per_second": {"r²SCAN+rVV10": 7.6, "HSE06-D3(BJ)": 7.1, "rev-vdW-DF2": 6.9, "RPBE": 3.0}, "spread_in_decades": 0.7}, {"celsius": 250, "log10_per_second": {"r²SCAN+rVV10": 8.6, "HSE06-D3(BJ)": 8.2, "rev-vdW-DF2": 8.1, "RPBE": 4.9}, "spread_in_decades": 0.5}, {"celsius": 350, "log10_per_second": {"r²SCAN+rVV10": 9.3, "HSE06-D3(BJ)": 9.0, "rev-vdW-DF2": 8.8, "RPBE": 6.2}, "spread_in_decades": 0.5}]}, {"of": "Backwards from the path's end over the saddle. The molecule can desorb instead, so this doesn't rank gases by how readily they react.", "rates": [{"celsius": 150, "log10_per_second": {"r²SCAN+rVV10": 1.5, "HSE06-D3(BJ)": 2.4, "rev-vdW-DF2": 2.4, "RPBE": 4.6}, "spread_in_decades": 0.9}, {"celsius": 250, "log10_per_second": {"r²SCAN+rVV10": 3.7, "HSE06-D3(BJ)": 4.4, "rev-vdW-DF2": 4.4, "RPBE": 6.1}, "spread_in_decades": 0.7}, {"celsius": 350, "log10_per_second": {"r²SCAN+rVV10": 5.1, "HSE06-D3(BJ)": 5.8, "rev-vdW-DF2": 5.7, "RPBE": 7.2}, "spread_in_decades": 0.7}]}]}, "notes": ["The potential also found a route to the products apart with no saddle, whose top it puts at -0.7 eV, so the gas may be able to leave without crossing this one.", "The bond Al145–F139 is already made at the path's start, so the reagent is chemically bound there, and any barrier to that bond's forming is unknown."], "states": {"about": "All of these are r²SCAN+rVV10's, unless a key names another method. An atom's number is its place in the cell, and a bonded neighbour is any atom within about 1.3 times the sum of the covalent radii, which at a saddle can be a mere contact. Energies count from the surface before the step, with any arriving gas far away. An imaginary wavenumber is from DFT's curvature along a direction that the optimiser's model gave, so its size is a lower limit. Stiff vibrations are the harmonic ones above 1300 cm⁻¹, of the atoms around the reacting bonds alone. A slab's gap and edges are those of the whole thin slab at its k-points, surface states and underside included, so they aren't the material's own. Where a molecule has no bound empty level, its LUMO is a state of its box. The dipole is the whole cell's, and is positive where its positive end is on top.", "in_order": [{"state": "the surface before the step", "is": "a minimum", "lengths_Å": {"F139–Zn131": 1.92}, "bonded_neighbours_Å": {"Zn131": "F139 1.92, F144 1.94, F122 2.08, F107 2.23, O117 2.01", "F139": "Zn131 1.92, Zn136 1.95"}, "bader_charges_e": {"Zn131": 1.46, "F139": -0.74}, "gap_eV": {"r²SCAN+rVV10": 1.79, "HSE06-D3(BJ)": 3.08}, "band_edges_from_the_vacuum_eV": {"r²SCAN+rVV10": {"highest_filled": -7.93, "lowest_empty": -6.14}, "HSE06-D3(BJ)": {"highest_filled": -8.88, "lowest_empty": -5.8}}, "dipole_e_Å": -0.04}, {"state": "the arriving gas", "is": "a molecule of AlC₃H₉", "lengths_Å": {"Al145–C154": 1.95}, "bonded_neighbours_Å": {"Al145": "C146 1.95, C150 1.95, C154 1.95", "C154": "H157 1.09, H155 1.09, H156 1.10, Al145 1.95"}, "bader_charges_e": {"Al145": 2.35, "C154": -0.75}, "homo_lumo_gap_eV": {"r²SCAN+rVV10": 5.76, "HSE06-D3(BJ)": 6.42}}, {"state": "the adsorbed complex", "is": "a minimum off the path, the lowest that was found with the gas whole, which may lie at another site", "energy_eV": -1.64, "lengths_Å": {"Al145–C154": 1.94, "Al145–F144": 1.79, "C146–Zn133": 2.0}, "bonded_neighbours_Å": {"Zn133": "O125 1.85, F138 1.96, C146 2.00", "F144": "Al145 1.79, Zn131 2.06", "Al145": "F144 1.79, C154 1.94, C150 1.94, C146 2.25", "C146": "H149 1.09, H148 1.10, H147 1.10, Zn133 2.00, Al145 2.25", "C154": "H156 1.09, H157 1.09, H155 1.09, Al145 1.94"}, "bader_charges_e": {"Zn133": 1.24, "F144": -0.88, "Al145": 2.43, "C146": -0.64, "C154": -0.75, "sum over the atoms from the gas": 0.38}, "gap_eV": {"r²SCAN+rVV10": 1.44, "HSE06-D3(BJ)": 2.43}, "dipole_e_Å": 0.53, "other_bonds_since_the_reactants": "Zn133–C146 and F144–Al145 formed, and O117–Zn133 and Zn133–F144 parted"}, {"state": "the path's start", "is": "a minimum", "energy_eV": -1.23, "lengths_Å": {"C154–Zn131": 2.08, "Al145–F139": 1.79, "Al145–C154": 2.18, "F139–Zn131": 2.42}}, {"state": "the saddle", "is": "a saddle", "energy_eV": -1.18, "lengths_Å": {"C154–Zn131": 1.99, "Al145–F139": 1.76, "Al145–C154": 2.32, "F139–Zn131": 2.61}, "angles_deg": {"Al145–C154–Zn131": 90, "F139–Zn131–C154": 79, "C154–Al145–F139": 92, "Zn131–F139–Al145": 86}, "imaginary_wavenumber_per_cm": 27, "bonded_neighbours_Å": {"Zn131": "F144 1.93, C154 1.99, O117 2.00", "F139": "Al145 1.76, Zn136 1.97", "Al145": "F139 1.76, C150 1.93, C146 1.94, C154 2.32", "C154": "H156 1.09, H155 1.10, H157 1.10, Zn131 1.99, Al145 2.32"}, "bader_charges_e": {"Zn131": 1.18, "F139": -0.87, "Al145": 2.43, "C154": -0.57}, "gap_eV": {"r²SCAN+rVV10": 1.26, "HSE06-D3(BJ)": 2.21}, "dipole_e_Å": 0.24, "other_bonds_since_the_reactants": "F107–Zn131 and F122–Zn131 parted"}, {"state": "the path's end", "is": "a minimum", "energy_eV": -2.14, "lengths_Å": {"C154–Zn131": 1.93, "Al145–F139": 1.79, "Al145–C154": 4.38, "F139–Zn131": 3.84}, "bonded_neighbours_Å": {"Zn131": "F144 1.93, C154 1.93, O117 2.01", "F139": "Al145 1.79, Zn136 1.91", "Al145": "F139 1.79, F141 1.79, C150 1.93, C146 1.95", "C154": "H156 1.09, H157 1.09, H155 1.09, Zn131 1.93"}, "bader_charges_e": {"Zn131": 1.04, "F139": -0.84, "Al145": 2.47, "C154": -0.33}, "gap_eV": {"r²SCAN+rVV10": 0.98, "HSE06-D3(BJ)": 1.91}, "dipole_e_Å": 0.05, "other_bonds_since_the_reactants": "F107–Zn136 and F141–Al145 formed, and F107–Zn131, F122–Zn131 and Zn136–F141 parted"}, {"state": "the surface after the step", "is": "a minimum", "lengths_Å": {"C154–Zn131": 1.95}, "stiff_vibrations_per_cm": [1475, 1493, 2903, 3008, 3086], "bonded_neighbours_Å": {"Zn131": "C154 1.95, F144 1.96, O117 1.99", "C154": "H155 1.09, H157 1.10, H156 1.11, Zn131 1.95"}, "bader_charges_e": {"Zn131": 1.15, "C154": -0.38}, "gap_eV": {"r²SCAN+rVV10": 1.8, "HSE06-D3(BJ)": 2.96}, "band_edges_from_the_vacuum_eV": {"r²SCAN+rVV10": {"highest_filled": -7.8, "lowest_empty": -6.0}, "HSE06-D3(BJ)": {"highest_filled": -8.64, "lowest_empty": -5.68}}, "dipole_e_Å": 0.05, "other_bonds_since_the_reactants": "F107–Zn136 formed, and F107–Zn131 parted"}, {"state": "the leaving gas", "is": "a molecule of AlC₂H₆F", "lengths_Å": {"Al145–F139": 1.66}, "bonded_neighbours_Å": {"F139": "Al145 1.66", "Al145": "F139 1.66, C150 1.94, C146 1.94"}, "bader_charges_e": {"F139": -0.89, "Al145": 2.41}, "homo_lumo_gap_eV": {"r²SCAN+rVV10": 6.15, "HSE06-D3(BJ)": 6.69}}]}, "structures": {"about": "Positions in Å of the reacting groups and the atoms that hold them, with the vacuum along +z. The minima and saddles are r²SCAN+rVV10's. The slab is periodic in its plane, so two bonded atoms may be printed a cell apart.", "the path's start": "O117 0.66 7.21 16.33; F122 1.75 4.57 16.91; Zn131 0.13 5.87 17.78; Zn136 -1.41 2.16 17.57; F139 -0.71 3.73 18.53; F141 -2.39 1.06 18.81; F144 1.58 6.61 18.87; Al145 -1.18 4.60 20.02; C146 -3.03 4.13 20.40; H147 -3.10 3.14 20.86; H148 -3.51 4.84 21.08; H149 -3.64 4.11 19.49; C150 0.32 4.53 21.25; H151 0.12 5.10 22.16; H152 0.52 3.50 21.56; H153 1.24 4.93 20.81; C154 -1.34 6.57 19.09; H155 -1.09 7.58 18.77; H156 -2.41 6.47 18.94; H157 -1.15 6.70 20.17", "the saddle": "O117 0.61 7.19 16.39; F122 2.17 4.35 17.03; Zn131 -0.13 6.27 18.01; Zn136 -1.45 2.30 17.48; F139 -0.89 3.84 18.58; F141 -2.38 1.18 18.79; F144 1.47 6.78 18.96; Al145 -1.38 4.49 20.14; C146 -3.21 3.99 20.53; H147 -3.26 2.99 20.96; H148 -3.69 4.67 21.24; H149 -3.82 3.98 19.62; C150 0.15 4.55 21.32; H151 -0.07 5.08 22.26; H152 0.47 3.54 21.59; H153 1.01 5.05 20.87; C154 -1.65 6.61 19.25; H155 -1.70 7.70 19.10; H156 -2.66 6.26 19.06; H157 -1.44 6.60 20.34", "the path's end": "O117 0.63 7.20 16.35; F122 2.37 4.21 17.09; Zn131 -0.14 6.30 17.97; Zn136 -1.47 2.57 17.24; F139 -2.08 3.13 18.96; F141 -2.04 0.60 18.91; F144 1.41 6.88 18.95; Al145 -2.69 1.84 20.04; C146 -4.62 1.72 19.77; H147 -5.05 0.89 20.36; H148 -5.15 2.63 20.07; H149 -4.94 1.53 18.74; C150 -1.75 1.91 21.72; H151 -2.00 2.81 22.28; H152 -2.00 1.06 22.37; H153 -0.66 1.91 21.59; C154 -1.70 6.00 19.07; H155 -2.00 7.00 19.37; H156 -2.56 5.47 18.66; H157 -1.35 5.45 19.95", "the deeper bound state": "O117 0.57 7.02 16.25; F122 2.01 4.50 16.94; Zn131 0.21 5.71 17.56; Zn134 -1.12 10.38 18.62; F139 -0.13 9.75 20.15; F144 0.85 7.50 18.99; Al145 0.47 8.15 20.64; C146 -1.09 7.16 21.28; H147 -1.58 7.72 22.08; H148 -1.84 7.01 20.51; H149 -0.84 6.18 21.70; C150 2.16 8.37 21.57; H151 2.62 7.41 21.82; H152 2.88 8.92 20.97; H153 2.04 8.91 22.51; C154 -0.66 4.49 18.78; H155 -1.73 4.32 18.53; H156 -0.10 3.55 18.86; H157 -0.71 4.88 19.79"}, "notes_on_the_results": {"doubts": ["The path's start lies 0.41 eV above the adsorbed complex. No path up to it was converged, so a higher saddle may lie there.", "At the saddle none of the step's own bonds is clearly forming or breaking: each is either well beyond a bond's length or little changed by the unstable mode, in which F122 moves most. So it's either a very loose saddle or that of another motion on the way, such as a group's turning. Values that rest on it are this path's, and a better path may lie lower.", "In the adsorbed complex, from which the barrier counts, the gas is bonded to Zn133 and F144 and not to the reacting site. In r²SCAN+rVV10 0.41 eV of that value is its move from there to the path's start.", "This path leaves the surface 0.35 eV above its lowest form, so its reaction energy, and any rise to its products, overstate what the exchange has to cost once the metal atom can move."]}, "run_times": ["search for a molecule's low forms with the learned potential OrbMol-v2, 2 runs (10 to 13 atoms): 18 s each on 8 vCPUs (AMD EPYC).", "search for the step's paths with the learned potential PET-MAD and D3(BJ) (157 atoms): 7,664 s on 16 vCPUs (AMD EPYC).", "r²SCAN+rVV10 relaxation, with the learned potential PET-MAD choosing the steps, 16 runs (144 to 157 atoms): 44 to 443 s each on 16 vCPUs (AMD EPYC, AMD EPYC 9755, Intel Xeon).", "r²SCAN+rVV10 single point, with a search for lower electronic states, 19 runs (144 to 157 atoms): 89 to 225 s each on 16 vCPUs (AMD EPYC, AMD EPYC 9755, Intel Xeon, Intel Xeon 6975P-C).", "r²SCAN+rVV10 relaxation of a molecule in the DFT code, with the learned potential PET-MAD choosing the steps, 3 runs (10 to 13 atoms): 21 to 46 s each on 8 vCPUs (AMD EPYC).", "r²SCAN+rVV10 single point of a molecule in the DFT code, with a search for lower electronic states, 5 runs (10 to 13 atoms): 26 to 50 s each on 8 vCPUs (AMD EPYC).", "r²SCAN+rVV10 search for saddles and their ends in the DFT code, with the learned potential PET-MAD choosing the steps (157 atoms): 1,416 s on 16 vCPUs (AMD EPYC).", "rev-vdW-DF2 single point of a molecule in the DFT code, with a search for lower electronic states, 4 runs (10 to 13 atoms): 19 to 33 s each on 8 vCPUs (AMD EPYC).", "RPBE single point of a molecule in the DFT code, with a search for lower electronic states, 4 runs (10 to 13 atoms): 11 to 19 s each on 8 vCPUs (AMD EPYC).", "HSE06-D3(BJ) single point of a molecule in the DFT code, with a search for lower electronic states, 4 runs (10 to 13 atoms): 29 to 46 s each on 8 vCPUs (AMD EPYC).", "rev-vdW-DF2 single point, with a search for lower electronic states, 5 runs (144 to 157 atoms): 48 to 157 s each on 16 vCPUs (AMD EPYC, AMD EPYC 9755, Intel Xeon).", "RPBE single point, with a search for lower electronic states, 5 runs (144 to 157 atoms): 33 to 231 s each on 16 vCPUs (AMD EPYC, Intel Xeon, Intel Xeon 6975P-C).", "HSE06-D3(BJ) single point, with a search for lower electronic states, 4 runs (144 to 157 atoms): 15 to 26 s each on one H100.", "rev-vdW-DF2 single points on 4 structures in the DFT code, with a search for lower electronic states (157 atoms): 455 s on 16 vCPUs (AMD EPYC).", "RPBE single points on 4 structures in the DFT code, with a search for lower electronic states (157 atoms): 296 s on 16 vCPUs (Intel Xeon).", "HSE06-D3(BJ) single points on 4 structures in the DFT code, with a search for lower electronic states (157 atoms): 70 s on one H200.", "r²SCAN+rVV10 force constants by finite differences in the DFT code, 6 runs (144 to 157 atoms): 563 to 2,791 s each on 16 vCPUs (AMD EPYC, AMD EPYC 9755, Intel Xeon).", "r²SCAN+rVV10 force constants by finite differences in the DFT code, 2 runs (10 to 13 atoms): 352 to 507 s each on 8 vCPUs (AMD EPYC).", "search for bound states with the learned potential PET-MAD and D3(BJ) (157 atoms): 305 s on 16 vCPUs (AMD EPYC).", "search for low forms with the learned potential PET-MAD and D3(BJ), 4 runs (141 to 147 atoms): 1,595 to 4,819 s each on 16 vCPUs (AMD EPYC).", "search for low forms with the learned potential PET-MAD and D3(BJ) (144 atoms): 1,918 s on 32 vCPUs (AMD EPYC).", "HSE06-D3(BJ) single point, with a search for lower electronic states (144 atoms): 15 s on one H200.", "ωB97M-V single point, with a search for lower electronic states (144 atoms): 29 s on one H200.", "r²SCAN+rVV10 relaxation of a molecule in the DFT code, with the learned potential OrbMol-v2 choosing the steps, 2 runs (10 to 13 atoms): 20 to 28 s each on 16 vCPUs (AMD EPYC).", "a run of the DFT code that needed more memory, 2 runs (10 to 13 atoms): 31 to 49 s each on 8 vCPUs (AMD EPYC).", "ωB97M-V single point of a molecule in the DFT code, with a search for lower electronic states, 2 runs (10 to 13 atoms): 19 s each on one H200."]}